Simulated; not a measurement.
{"formula": "Pt3InSb2", "space_group": "Cmcm", "property": "optical response and colour of a metal", "method": {"name": "r²SCAN", "program": "dft", "known_error": "In our tests on 21 metals, its reflectance near 633 nm missed the measured one by 4 percentage points in the median, but by 19 to 28 in copper, TiN and AuAl₂, and in an earlier test by 38 in VN."}, "notes": ["The spectrum is that of independent particles, without local fields or spin–orbit coupling. The free electrons' damping isn't calculated, but taken as 0.1 eV. The transitions between bands are smeared by 0.1 eV, and their lifetimes, which would smooth peaks and dips, are left out.", "A reflectance is a flat surface's at normal incidence, and the colour is that of its mirror reflection in daylight. They and ε are means over polarisations. The film is free-standing and has that mean ε, and the sunlight is AM1.5G. The sphere is far smaller than the wavelength, and a value for a range is a mean over photon energy.", "The lowest plasmon is taken as the first energy at which ε₁ rises through zero with an ε₂ under 2, or under 5 if that zero is sharp. The strongest peak of energy loss can lie far higher. Over 8 eV ε₁ often grazes zero, so the plasmon can be many eV wide, and another zero could have counted. Its energy hasn't been tested against measurement."], "structure": {"cell": {"a": 12.478, "b": 7.183, "c": 5.49}, "sites": [["Pt", "4a", 0, 0, 0], ["Pt", "8e", 0.328, 0, 0], ["In", "4c", 0, 0.343, 0.25], ["Sb", "8g", 0.162, 0.8287, 0.25]], "relaxed_in": "r²SCAN", "starting_structure": "a guess, made by putting other elements into another crystal's structure, and relaxing or resizing it with learned potentials"}, "values": {"unscreened_plasma_energy_of_free_electrons_eV": 5.29, "least_unscreened_plasma_energy_over_polarisations_eV": 4.95, "polarisation_of_plasmon_and_onset": "along b", "lowest_plasmon_eV": 15.19, "interband_onset_eV": null, "reflectance_percent": {"450 nm": 56, "550 nm": 61, "633 nm": 61, "650 nm": 61}, "permittivity_at_633_nm": {"ε1": -9.6, "ε2": 16}, "interband_ε2": {"0.5 eV": 104, "0.75 eV": 45, "1 eV": 28, "1.25 eV": 30, "1.5 eV": 24, "2 eV": 15, "3 eV": 8.6, "5 eV": 8.2}, "plasmonic_quality_−ε1/ε2_at_633_nm": 0.6, "colour_CIELAB": {"L*": 82, "a*": -2, "b*": 4, "C*": 5}, "sunlight_absorbed_by_an_opaque_piece_percent": 33, "daylight_through_a_10_nm_film_percent": 29, "width_of_hyperbolic_range_eV": 0.0, "absorption_of_a_small_sphere_in_water_um2_per_um3": {"400 to 700 nm": 19, "700 to 1350 nm": 5.3}, "mean_interband_ε2_from_800_to_2500_nm": 40}, "ground_state": {"method": "r²SCAN", "program": "dft", "energy_above_hull_meV_per_atom": 0, "magnetic_order": "none"}, "notes_on_the_results": {"notes": ["The free electrons' plasma energy is 5.29 eV (5.3 along a, 5.6 along b and 5.0 along c). The plasmon is given for light polarised along b, where the crystal conducts best. With the transitions between bands, the lowest plasmon lies at 15.19 eV, where that polarisation's ε₁ rises through zero and ε₂, with the free electrons' part, is 1.3.", "For light polarised along b, the ε₂ of the transitions between bands is already over 1 at 0.3 eV, the lowest energy that is looked at, so no onset is given. A clear window, in which it stays under 1 just above the plasmon, is looked for only where the plasmon lies under 5 eV.", "At 633 nm, by axis, ε is −14 + 19i along a, −17 + 19i along b and 2.3 + 10i along c. Depending on the polarisation, it reflects 70% along a, 73% along b and 39% along c, a contrast of 34 points.", "The absorption of a small sphere of it in water has no strong, clear peak between 0.5 and 5 eV, but rises to 57 μm² per μm³ by 5 eV. The sphere's plasmon needs ε₁ near −3.5 and a small ε₂.", "From 1.81 eV to 5.29 eV, ε₁ is negative for one polarisation and positive for another. But to count as hyperbolic it has to be larger in size than ε₂ in both, and no such range is 0.05 eV wide. Within that stretch it comes nearest at 2.12 eV, where ε is −13 + 17i along a, −15 + 15i along b and 4.1 + 11i along c."]}, "run_times": {"this_property": ["r²SCAN single point with independent-particle optics (12 atoms, 252 k-points, 126-point k-mesh for the optics, 199 bands, k·p interpolation between the k-points): 3.6 min on 4 vCPUs (AMD EPYC)."]}}